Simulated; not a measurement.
{"formula": "CaNi3", "space_group": "R-3m", "property": "magnetic moments under pressure", "method": {"name": "r²SCAN, from cells of slightly less and more volume with the shape and atoms relaxed, at 0 K", "program": "dft", "known_error": "In our tests of r²SCAN on three strongly magnetic metals, the net moment's fall with pressure was within 12% of the measured one in two of them, but three times too small in YFe₂, and in 29 crystals whose d ln m/d ln V was 1 or more, another meta-GGA found no magnetic order in half, and typically differed by a factor of two in the rest."}, "notes": ["The remaining notes are on the crystal's structure and ground state.", "r²SCAN can give a metal moments that are too large, or that the real one lacks, and can choose the wrong order."], "structure": {"cell": {"a": 4.95, "c": 24.049}, "sites": [["Ca", "3a", 0, 0, 0], ["Ca", "6c", 0, 0, 0.1402], ["Ni", "3b", 0, 0, 0.5], ["Ni", "6c", 0, 0, 0.3322], ["Ni", "18h", 0.1654, 0.8346, 0.4137]], "relaxed_in": "r²SCAN", "starting_structure": "a calculated one from the Materials Project"}, "values": {"log_moment_slope_with_log_volume": 1.6, "hydrostatic_bulk_modulus_GPa": 115}, "ground_state": {"method": "r²SCAN", "program": "dft", "energy_above_hull_meV_per_atom": 0, "magnetic_order": "ferromagnetic"}, "notes_on_the_results": {"notes": ["With 2% less and more volume (steps of 0.02 in ln V), and the shape and atoms relaxed, in the same magnetic order, the pressure changes by +2.42 and −2.20 GPa, which is a bulk modulus of 115 GPa. Each 1% of volume changes a by 0.35% and c by 0.31%.", "The integral of the spin density's size, which is 0.42 μB per atom, changes by −3.17% when squeezed and by +3.23% when stretched, so d ln m/d ln V is 1.60. The net moment changes by −0.033 and +0.034 μB per formula unit."]}, "run_times": {"this_property": ["r²SCAN relaxation in a fixed cell, 5 runs (12 atoms, 500 k-points, spin-polarised): from 16 s (2 steps) to 30 s (4 steps) on 16 vCPUs, summing to 1.9 min."]}}